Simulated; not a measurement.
{"formula": "Sn2SbSe", "space_group": "P4mm", "property": "electric field gradients and quadrupole couplings", "method": {"name": "r²SCAN+rVV10", "program": "dft", "known_error": "In our tests on 74 crystals, 83 quadrupole couplings of various elements lay typically 10% from the measured ones, and within 25% four times in five, though small ones can be far off."}, "notes": ["The gradients are for atoms at rest. Vzz is the tensor's principal value of largest size. A coupling is the size of eQVzz/h, for the isotope's tabulated quadrupole moment Q (Stone, IAEA, INDC(NDS)-0833, 2021). A site's number counts its element's sites in the structure's order.", "Spin–orbit coupling is left out, which can move the gradients at and beside Sn and Sb. In our tests it moved some heavy elements' by next to nothing, and Bi's in Bi₂Se₃ by over half."], "caution": "Some of these results are doubtful; see the notes after them.", "structure": {"cell": {"a": 4.228, "c": 6.308}, "sites": [["Sn", "1a", 0, 0, 0], ["Sn", "1b", 0.5, 0.5, 0.4575], ["Sb", "1a", 0, 0, 0.5203], ["Se", "1b", 0.5, 0.5, 0.0244]], "relaxed_in": "r²SCAN+rVV10", "starting_structure": "a calculated one from the Alexandria database"}, "values": {"sites": {"Sn1": {"Vzz_1e21_V_per_m2": -17.2, "asymmetry": 0.0}, "Sn2": {"Vzz_1e21_V_per_m2": 13.3, "asymmetry": 0.0}, "Sb": {"Vzz_1e21_V_per_m2": -7.76, "asymmetry": 0.0, "Vzz_axis": "along c (towards a neighbouring Sn)", "isotope": "121Sb", "quadrupole_coupling_size_MHz": 102, "highest_NQR_line_MHz": 30.6}, "Se": {"Vzz_1e21_V_per_m2": 1.2, "asymmetry": 0.0}}}, "ground_state": {"method": "r²SCAN+rVV10", "program": "dft", "energy_above_hull_meV_per_atom": 36, "magnetic_order": "none"}, "notes_on_the_results": {"notes": ["At Sb, a coarser mesh of k-points changes the gradient by 5%.", "By Löwdin's projections, Sb's p orbital along the axis of Vzz holds 1.19 electrons, and the two across it 1.09 each on average. These counts move charge from anions to cations, so they compare only between sites with like neighbours, and to about 0.03 electron. In our tests an imbalance of under 0.2 electron followed the gradient poorly.", "At Sn1, Sn2 and Se, a coarser mesh of k-points may change the gradient by up to a quarter, or by 0.04 × 10²¹ V/m² where it is small."]}, "run_times": {"this_property": ["r²SCAN+rVV10 single point with electric field gradients, 2 runs (4 atoms): 14 s (3,528 k-points) and 24 s (8,664 k-points) on 16 vCPUs (AMD EPYC).", "r²SCAN+rVV10 single point (4 atoms, 1,792 k-points): 31 s on 4 vCPUs (AMD EPYC).", "Together these used 12 vCPU-minutes."]}}